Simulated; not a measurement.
{"formula": "V3Si", "space_group": "Pm-3n", "property": "the elastic constants, and the bulk, shear and Young's moduli, in a hybrid", "method": {"name": "small strains in a hybrid, starting from the crystal as relaxed in r²SCAN0", "program": "dft", "run_in": "r²SCAN0", "in_general": "The crystal is strained slightly along each independent direction, in the hybrid that relaxed it and its own magnetic order. Each cell's atoms are relaxed on a coarse k-mesh, and r²SCAN's change of stress on a fine one corrects for that, except in a magnetic or correlated insulator, or where a strain nearly closes r²SCAN's gap. The moduli are Hill's means at 0 K. The DFT code relaxes the crystal and each strained cell's atoms, and gives the stresses. Our own scripts combine them and fit the constants."}, "caution": "Some of these results are doubtful; see the notes after them.", "structure": {"cell": {"a": 4.646}, "sites": [["V", "6c", 0.25, 0, 0.5], ["Si", "2a", 0, 0, 0]], "relaxed_in": "r²SCAN0", "starting_structure": "a measured one from the Crystallography Open Database"}, "values": {"bulk_modulus_in_GPa": null, "shear_modulus_in_GPa": null, "Young's_modulus_in_GPa": null}, "notes_on_the_results": {"notes": ["There are no reliable elastic constants in r²SCAN0. A strained cell lies 6.1 meV per atom lower than it would if its stress were linear in the strain, so the stresses give no reliable elastic constants. That can happen where a strain lets an open shell's orbitals or spins settle into another state, or where the crystal is near an instability.", "A linear fit to the stresses all the same gives, in GPa, C₁₁ = 208, C₁₂ = 147, C₄₄ = 49.4 (atoms relaxed under strains of about 2%). Hill's mean of those gives a bulk modulus of 167 GPa and a shear modulus of 40.6 GPa. These numbers may be far off, and don't count as results."]}, "run_times": {"this_calculation": ["r²SCAN relaxation in a fixed cell for the elastic constants, 3 runs (8 atoms, 15×15×15 k-mesh, spin-polarised): from 13 s (1 step) to 2.4 min (4 steps) on 16 vCPUs (AMD EPYC), summing to 4.9 min.", "r²SCAN0 relaxation in a fixed cell for the elastic constants, 3 runs (8 atoms, 108 k-points, spin-polarised): from 2.1 min (1 step) to 13 min (5 steps) on 16 vCPUs, summing to 23 min.", "r²SCAN single point for the elastic constants, 10 runs (8 atoms, spin-polarised): from 9 s (108 k-points) to 38 s (256 k-points) on 4 vCPUs (Intel Xeon), summing to 4.1 min.", "r²SCAN single point for the elastic constants, 4 runs (8 atoms, 15×15×15 k-mesh, spin-polarised): 21 s to 2.1 min each on 16 vCPUs, summing to 5.4 min.", "r²SCAN0 single point for the elastic constants, 2 runs (8 atoms, 256 k-points, spin-polarised): 7.9 to 8.7 min each on 16 vCPUs (AMD EPYC).", "Together these used 14 vCPU-hours."]}}